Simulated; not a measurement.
{"formula": "BaNbRhAs2", "space_group": "I-4m2", "property": "relaxed structure and formation energy", "method": {"name": "r²SCAN", "program": "dft", "known_error": "On compounds other than oxides and halides in our tests, it missed measured formation enthalpies by 0.06 eV per atom and volumes by 1.6% on average. Its competing phases and elements may have used any of our builds. Put on one zero, their energies agreed within 0.13 meV per atom in nine of ten, but about one magnetic run in fifty ended in another state."}, "notes": ["A learned potential took the relaxation's first steps, and DFT finished it. No distortion of lower symmetry was looked for, except any that an order of spins or orbitals brings, so the crystal may be unstable against one.", "The hull is built from a list of measured and predicted phases of these elements, in the same method. Most of those were relaxed by a learned potential and then loosely by DFT, which in a few left the potential's cell as it was.", "In our tests the cohesive energies of 22 transition metals missed by 0.4 eV per atom on average, and a compound carries its elements' errors in proportion.", "The states at the Fermi level are averaged over about 0.1 eV.", "The formation energy is relative to bcc Ba, bcc Nb, fcc Rh and black As (not its usual form).", "Our list of phases has no other structure of this formula, so none was compared."], "values": {"formation_energy_eV_per_atom": -0.929, "energy_above_hull_meV_per_atom": 25, "cohesive_energy_eV_per_atom": 4.86, "band_gap_eV": 0.0, "states_at_fermi_level_per_eV_per_atom": 0.57, "unenhanced_sommerfeld_coefficient_mJ_per_K2_per_mol_of_atoms": 1.33, "density_g_per_cm3": 7.03, "volume_Å3_per_atom": 22.83, "magnetic_order": "none", "dimensions_of_bonding": 3, "is_polar": false, "nearest_neighbours_Å": {"Nb–As": 2.55, "Rh–As": 2.55, "Ba–As": 3.45}, "neighbours": {"Ba": "8 As at 3.45 Å [BaAs₈ cube]", "Nb": "4 As at 2.55 Å and 4 Rh at 2.90 Å [NbAs₄ tetrahedron]", "Rh": "4 As at 2.55 Å and 4 Nb at 2.90 Å [RhAs₄ tetrahedron]", "As": "2 Nb at 2.55 Å, 2 Rh at 2.55 Å and 4 Ba at 3.45 Å"}, "shortest_distances_of_other_pairs_Å": {"Ba–Nb": 3.97, "Ba–Rh": 3.97}, "lowest_mixture_of_other_formulas": [{"formula": "NbAs", "space_group": "I4_1md", "share_of_atoms": 0.343, "formation_energy_eV_per_atom": -0.792, "structure_is_from": "the Materials Project"}, {"formula": "BaRh2As2", "space_group": "I4/mmm", "share_of_atoms": 0.286, "formation_energy_eV_per_atom": -0.937, "structure_is_from": "the Materials Project"}, {"formula": "Ba5As4", "space_group": "Cmce", "share_of_atoms": 0.257, "formation_energy_eV_per_atom": -1.357, "structure_is_by_analogy": true}, {"formula": "NbRh3", "space_group": "P6_3/mmc", "share_of_atoms": 0.114, "formation_energy_eV_per_atom": -0.582, "structure_is_from": "the Materials Project"}], "energy_above_that_mixture_meV_per_atom": 25}, "structure": {"cell": {"a": 4.099, "c": 13.585}, "sites": [["Ba", "2a", 0, 0, 0], ["Nb", "2c", 0, 0.5, 0.25], ["Rh", "2d", 0, 0.5, 0.75], ["As", "4e", 0, 0, 0.3618]], "relaxed_in": "r²SCAN", "before_relaxation": {"source": "a calculated one from the Alexandria database", "space_group": "I-4m2", "cell": {"a": 4.158, "c": 13.432}, "sites": [["Ba", "2a", 0, 0, 0], ["Nb", "2c", 0, 0.5, 0.25], ["Rh", "2d", 0, 0.5, 0.75], ["As", "4e", 0, 0, 0.3623]]}}, "notes_on_the_results": {"notes": ["Through its 8 As, Ba shares faces with 4 Ba, edges with 4 Ba, 4 Nb and 4 Rh, and corners with 8 Nb and 8 Rh. Through its 4 As, Nb shares edges with 4 Ba and 4 Rh, and corners with 8 Ba and 4 Nb (Nb–As–Nb 107°). Through its 4 As, Rh shares edges with 4 Ba and 4 Nb, and corners with 8 Ba and 4 Rh (Rh–As–Rh 107°).", "No lower state came from starting with parallel or opposed spins."]}, "run_times": {"relaxation_and_ground_state": ["The learned potential PET-MAD, first guess at the structure, which DFT may not use (5 atoms): 11 s on 4 vCPUs (Intel Xeon).", "r²SCAN single point, 8 runs: from 7 s (5 atoms, 288 k-points, light settings) to 36 s (10 atoms, 144 k-points, spin-polarised, light settings) on 4 vCPUs (AMD EPYC), summing to 2.2 min.", "r²SCAN single point (10 atoms, 144 k-points, spin-polarised, light settings): 14 s on 16 vCPUs (AMD EPYC).", "r²SCAN relaxation (5 atoms, 400 k-points, 5 steps): 18 s on 4 vCPUs (AMD EPYC).", "r²SCAN single point with band energies (5 atoms, 400 k-points, bands at 184 k-points): 27 s on 4 vCPUs (AMD EPYC).", "Together these used 16 vCPU-minutes."]}}